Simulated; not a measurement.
{"formula": "Cu2In2Te3S", "space_group": "C2", "property": "second-order optical susceptibility", "method": {"name": "r²SCAN perturbation theory to third order, for the electrons at low frequency with the ions held, on the structure from r²SCAN+rVV10", "program": "The DFT code, with our own scripts for the figures over directions", "known_error": "The error of these figures isn't known, since our tests against measurement counted no such run."}, "notes": ["The response has local fields but no excitons, and keeps r²SCAN's own gap, which is about 0.4 eV on its k-mesh, though a mesh can miss the band edges.", "Copper's filled 3d levels lie too high in r²SCAN, which often makes the gap far too narrow, so the electrons' response may be several times too large.", "The values leave out spin–orbit coupling.", "The remaining notes are on the crystal's structure and ground state.", "r²SCAN+rVV10 puts Cu's and Ag's filled d levels too high, so such a compound's gap is typically 0.6 to 1.1 eV too narrow, and can close.", "With spin–orbit coupling a gap in r²SCAN+rVV10 is usually too narrow, so it needn't be nearer the real one than the gap without."], "caution": "Some of these results are doubtful; see the notes after them.", "values": {"powder_d_pm_per_V": null, "largest_d_with_pump_and_harmonic_polarised_alike_pm_per_V": null}, "structure": {"cell": {"a": 13.473, "b": 6.014, "c": 6.04, "beta": 116.6}, "sites": [["Cu", "4c", 0.1131, 0, 0.8351], ["In", "4c", 0.1203, 0.4564, 0.3844], ["Te", "2a", 0, 0.759, 0], ["Te", "4c", 0.2492, 0.7257, 0.7884], ["S", "2b", 0, 0.2036, 0.5]], "relaxed_in": "r²SCAN+rVV10", "starting_structure": "a calculated one from the Open Quantum Materials Database"}, "ground_state": {"method": "r²SCAN+rVV10", "program": "dft", "energy_above_hull_meV_per_atom": 20, "magnetic_order": "none"}, "notes_on_the_results": {"notes": ["This run failed a check, so its figures are only in these notes, as calculated, and aren't given as values. In r²SCAN+rVV10 the least direct gap is only 0.43 eV, under our limit of 0.7 eV, below which a response of third order depends strongly on the gap, and may not be converged.", "d = χ⁽²⁾/2 in pm/V, with x along a, y along b and z normal to both: d₂₃ = +127, d₁₄ = +115, d₁₆ = −105, d₂₂ = −42.7, and symmetry gives the rest.", "Kurtz and Perry's root mean square over orientations, as for a powder, is 139 pm/V. With the pump and its harmonic polarised alike, d reaches 194 pm/V, at θ = 40° from z and φ = 60° from x.", "The electrons' refractive index at low frequency is 3.280 for light polarised at θ = 29° from z and φ = 0° from x; 3.366 along b; 3.454 at θ = 61° from z and φ = 180° from x (x lies along a, and z is normal to a and b). Miller's ratio, the powder's d over the cube of the mean susceptibility of 10.3, is 0.126 pm/V. The run bounds its own numerical error at 0.97 pm/V in an entry of d."]}, "run_times": {"this_property": ["r²SCAN DFPT Raman tensors and χ⁽²⁾ with their ground state (8 atoms, 4×4×4 k-mesh, 9×9×9 k-mesh for the density and further k-points of its own for the field's response): 37 min on 16 vCPUs (AMD EPYC)."]}}